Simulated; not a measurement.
{"formula": "Y5PtBi2", "space_group": "Pnma", "property": "magnetic ground state among collinear orders", "method": {"name": "r²SCAN+rVV10", "program": "dft", "known_error": "On metals with no moment on V to Ni or in an f shell in our tests, it told rightly whether a magnet has a net moment or is an antiferromagnet in 4 of 7, gave moments to 7 of 18 that have no magnetic order, and made weak magnets' moments several times too large. Its competing phases and elements may have used one too. Put on one zero, their energies agreed within 0.13 meV per atom in nine of ten, but about one magnetic run in fifty ended in another state."}, "notes": ["The moments are spins alone, and a site's is that within a sphere whose radius is about 0.4 of its atom's shortest bond.", "A label such as Y1 counts that element's sites, in the structure's order.", "The values with spin–orbit coupling rest on a further run, with no atom moved and the spins started along c. All the others leave it out.", "The polarisation is averaged over about 0.1 eV."], "caution": "Some of these results are doubtful; see the notes after them.", "values": {"magnetic_order": "ferromagnetic", "kind_of_order_is_decided_in_this_method": false, "net_moment_μB_per_formula_unit": 1.16, "magnetisation_T": 0.06, "site_moments_μB": {"Y1": 0.11, "Y2": 0.03, "Y3": 0.08, "Y4": 0.07, "Pt": 0.03}, "spin_polarisation_at_fermi_level_percent": 22, "with_spin_orbit": {"net_spin_moment_μB_per_formula_unit": 1.17}, "without_it_on_the_same_k_points": {"net_spin_moment_μB_per_formula_unit": 1.16}, "list_of_orders": [{"order": "parallel spins", "energy_meV_per_magnetic_atom": 0}, {"order": "no moments", "energy_meV_per_magnetic_atom": 13.8}]}, "structure": {"cell": {"a": 12.409, "b": 8.947, "c": 8.076}, "sites": [["Y", "4c", -0.0008, 0.25, 0.0493], ["Y", "4c", 0.2091, 0.25, 0.3342], ["Y", "4c", 0.3074, 0.25, 0.8671], ["Y", "8d", 0.0692, 0.0444, 0.6781], ["Pt", "4c", 0.4888, 0.25, 0.0781], ["Bi", "8d", 0.1734, 0.5077, 0.0625]], "relaxed_in": "r²SCAN+rVV10", "starting_structure": "a calculated one from the Materials Cloud three-dimensional crystals database, as copied in the data set Massive Atomic Diversity"}, "ground_state": {"method": "r²SCAN+rVV10", "program": "dft", "energy_above_hull_meV_per_atom": 0}, "notes_on_the_results": {"notes": ["By their coarse meshes of k-points, the list's energies can be several meV off.", "The magnetic order is undecided, since a rougher run with opposed spins, which are slight within the atomic spheres, ended near or below parallel spins and wasn't followed up. The values are for the lowest of the other states. DFT often gives a metal weak moments that the real one lacks, so this one's may not be real.", "No state is clearly lower than this one, of those found from six collinear starts. The list's distances and energies, per magnetic atom, are from rougher runs with fewer k-points, on the structure relaxed from parallel spins. With the two compared states relaxed and with the full k-points, the best other state lies 10.9 meV per magnetic atom higher. Most of the moment lies outside the spheres of the atoms that count as magnetic, so these energies aren't couplings between those atoms' spins. One rougher run, whose opposed spins are slight within the atomic spheres, ended 3.0 meV per magnetic atom above parallel spins, and isn't counted among the other states. So their lead may be smaller. The atoms that count as magnetic here are 4/5 of the Y."]}}